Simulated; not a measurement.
{"formula": "MnInMoF6", "space_group": "P-31c", "property": "lattice thermal conductivity", "of": {"temperature_K": 300}, "method": {"name": "the phonons' Boltzmann equation with three-phonon, four-phonon and isotope scattering but none by spins, and wave-like tunnelling between branches, on forces from r²SCAN+U", "program": "The DFT code, phono3py 4.13 and FourPhonon 1.3, with our own scripts for the force constants", "known_error": "In our test of r²SCAN near 300 K on 7 crystals with such strongly damped phonons, it was typically a factor of 1.4 from the measured value, and mostly too low. None of those was a metal or a magnet, or held hydrogen."}, "notes": ["The crystal is taken as perfectly ordered, and any mixing of its elements on one kind of site, as in a solid solution, would usually lower the conductivity, and greatly if their masses differ widely.", "The conductivity is a mean over directions, for the perfect lattice as it is at 0 K, whether or not that survives to this temperature.", "The force constants were fitted to the forces in 78 randomly displaced supercells, with Born charges found by perturbation theory with PBEsol+U, on the crystal as relaxed in that, with a U of 3.9 eV on Mn and 4.38 eV on Mo.", "The forces are those of the ferromagnetic state that was calculated, at 0 K. Heat that the spins carry is left out, and so is their scattering of phonons. That scattering would lower the lattice's part, above all where the spins are disordered. In our test at 300 K, MnF₂, MnO and MnTe, and NiO and Fe₂O₃ with a U, came out at 0.7 to 1.4 times their measured conductivities, but Cr₂O₃ at 3.4 times.", "The strongest bonds set the cubic forces' share, which says little of a loosely held atom.", "The carriers' medians are weighted by the heat that each mode carries, and that of the free path needn't be the product of the other two. These medians follow whichever modes still carry the heat, so more scattering can raise them.", "The carriers' speed along a direction is only its part that way, and the figures that name no direction are of the mean.", "Branches are counted from the lowest at each wavevector.", "The phonons' mesh has 405 wavevectors, and a listed mode's share of the heat is that of all its equivalent wavevectors together. The modes nearest Γ also stand for the longer waves that the mesh misses, so their shares, and those of the lowest frequencies, depend on the mesh. The four-phonon rates are sampled at random, so the lifetime and share of a mode that is scattered mostly that way can be far off.", "Tunnelling between branches is in the conductivity, and is left out of the shares of the heat and of the medians.", "The heat capacity and the diffusivity too are the vibrations' alone.", "Wavevectors q are in the reciprocal axes of the conventional cell.", "The remaining notes are on the crystal's structure and ground state.", "The gap in r²SCAN+U may be too narrow, but a U on Mo or W can also open a gap in a crystal that is really a metal.", "r²SCAN+U can choose the wrong magnetic order, or give one to a crystal that really has none."], "caution": "Some of these results are doubtful; see the notes after them.", "structure": {"cell": {"a": 5.67, "c": 11.472}, "sites": [["Mn", "2c", "1/3", "2/3", 0.25], ["In", "2b", 0, 0, 0], ["Mo", "2d", "2/3", "1/3", 0.25], ["F", "12i", 0.0079, 0.3717, 0.6551]], "relaxed_in": "r²SCAN+U (U = 1.7 eV on Mn and 2.7 eV on Mo)", "starting_structure": "a calculated one from the Alexandria database"}, "values": {"conductivity_W_per_m_K": 0.83, "conductivity_by_axis_W_per_m_K": {"a": 1.0, "b": 1.0, "c": 0.45}, "isotopically_pure_conductivity_W_per_m_K": 0.83, "conductivity_in_100_nm_grains_W_per_m_K": 0.8, "conductivity_by_axis_within_one_100_nm_grain_W_per_m_K": {"a": 0.98, "b": 0.98, "c": 0.43}, "frequency_below_which_heat_is_carried_in_100_nm_grains_cm-1": {"50%": 45, "90%": 241}, "percent_of_heat_by_the_lowest_three_branches_in_100_nm_grains": 38, "lattice_thermal_diffusivity_mm2_per_s": 0.4, "isochoric_heat_capacity_MJ_per_m3_K": 2.06, "heat_carriers": {"median_free_path_nm": 1.8, "median_speed_km_per_s": 1.4, "median_lifetime_ps": 1.5, "percent_of_heat_capacity_that_carries_half_the_heat": 4.8}, "heat_carriers_along_the_best_direction": {"median_speed_km_per_s": 1.2, "median_lifetime_ps": 1.1, "percent_of_heat_capacity_that_carries_half_the_heat": 3.0}, "heat_carriers_along_the_worst_direction": {"median_speed_km_per_s": 1.0, "median_lifetime_ps": 2.3, "percent_of_heat_capacity_that_carries_half_the_heat": 1.2}, "frequency_below_which_heat_is_carried_cm-1": {"50%": 40, "90%": 218}, "percent_of_heat_by_frequency_cm-1": {"0 to 50": 54, "50 to 100": 14, "100 to 150": 10, "150 to 200": 9, "200 to 250": 4, "250 to 300": 1, "300 to 350": 1, "350 to 400": 0, "400 to 450": 4, "over 450": 2}, "percent_of_heat_by_branch": {"1": 9, "2": 17, "3": 14, "4": 9, "5": 3, "6": 1, "7 to 54": 46}, "modes_that_carry_the_most_heat": [{"branch": 3, "at": "q = (1/9, 0, 0)", "equivalent_wavevectors": 6, "frequency_cm-1": 30, "speed_km_per_s": 3.8, "lifetime_ps": 4.6, "percent_of_heat": 4.7}, {"branch": 2, "at": "q = (1/9, 0, 1/5)", "equivalent_wavevectors": 12, "frequency_cm-1": 15, "speed_km_per_s": 1.8, "lifetime_ps": 12, "percent_of_heat": 4.5}, {"branch": 4, "at": "q = (1/9, 0, 1/5)", "equivalent_wavevectors": 12, "frequency_cm-1": 33, "speed_km_per_s": 3.4, "lifetime_ps": 2.6, "percent_of_heat": 3.5}, {"branch": 2, "at": "q = (1/9, 0, 0)", "equivalent_wavevectors": 6, "frequency_cm-1": 14, "speed_km_per_s": 1.8, "lifetime_ps": 12, "percent_of_heat": 2.8}, {"branch": 1, "at": "q = (1/9, 0, 1/5)", "equivalent_wavevectors": 12, "frequency_cm-1": 14, "speed_km_per_s": 1.4, "lifetime_ps": 10, "percent_of_heat": 2.2}, {"branch": 5, "at": "q = (1/9, 0, 2/5)", "equivalent_wavevectors": 12, "frequency_cm-1": 39, "speed_km_per_s": 2.5, "lifetime_ps": 3.1, "percent_of_heat": 1.8}, {"branch": 2, "at": "q = (1/9, 1/9, 0)", "equivalent_wavevectors": 6, "frequency_cm-1": 22, "speed_km_per_s": 1.7, "lifetime_ps": 9.6, "percent_of_heat": 1.4}, {"branch": 2, "at": "q = (2/9, −1/9, 1/5)", "equivalent_wavevectors": 6, "frequency_cm-1": 21, "speed_km_per_s": 1.6, "lifetime_ps": 11, "percent_of_heat": 1.4}], "heat_capacity_weighted_anharmonic_linewidth_percent_of_frequency": 7.3, "that_linewidth_without_four_phonon_scattering_percent": 4.2, "cubic_forces_at_classical_thermal_displacements_percent_of_harmonic": 22, "four_phonon_percent_of_heat_carrying_phonons_scattering": 30, "tunnelling_percent_of_conductivity": 38}, "ground_state": {"method": "r²SCAN+U", "program": "dft", "energy_above_hull_meV_per_atom": 65, "magnetic_order": "ferromagnetic", "kind_of_order_is_decided_in_this_method": false}, "notes_on_the_results": {"notes": ["The conductivity would be 33% higher without four-phonon scattering, and unchanged in the relaxation-time approximation.", "Our own correction for the longest sound waves, which phono3py's mesh samples poorly, gives 5% of the conductivity.", "The grains' walls are taken to scatter every phonon. The conductivity in grains includes 0.32 W/(m K) of tunnelling, which was calculated again with the walls' scattering added to the modes' widths. The values by axis within one grain include tunnelling.", "Tunnelling isn't calculated again for the mean values without four-phonon scattering and with one isotope of each element, but is held at 0.32 W/(m K).", "By the fitted force constants, the lowest optical mode at Γ is 36 cm⁻¹, moving the atoms mostly perpendicular to c, with 44% of its kinetic energy on F, 36% on Mo and 20% on Mn; and the lowest mode of the waves that double the cell, at A, is 22 cm⁻¹, moving the atoms mostly perpendicular to c, with 31% of its kinetic energy on F, 28% on In, 26% on Mo and 15% on Mn. Under 40 cm⁻¹ the fit can be off by tens of cm⁻¹, and can hide a weak instability. A mode can be low because its atoms are heavy, so these shares needn't show which atom is held most loosely.", "At 300 K its phonons are strongly damped. Heat then also shifts their frequencies, which is left out, and can change the value by a third or more.", "A separate calculation of its harmonic spectrum, by frozen waves, found no imaginary mode at its own wavevectors.", "The remaining notes are on the crystal's structure and ground state.", "The lowest calculated mixture of competing phases rests on the fitted energy of Mo, with which that metal's compounds are usually off by 0.1 eV for each of its atoms, and seldom by over 0.3. Alloys and other metal-rich compounds of Mo are left out in r²SCAN+U, and one of them might lower the mixture.", "The magnetic order is undecided, since the lowest states are too close to rank with confidence.", "The gap depends on the order: in r²SCAN+U and on the same k-points, another state, with opposed spins and no net moment, has a gap that is 0.28 eV wider."]}, "run_times": {"this_property": ["Drawing of randomly displaced supercells: 1 s on 4 vCPUs (AMD EPYC).", "r²SCAN+U single point, 82 runs (spin-polarised): from 8 s (54 atoms, 3 k-points) to 99 s (90 atoms, 6 k-points) on 16 vCPUs, summing to 47 min.", "PBEsol+U single point (18 atoms, 32 k-points, spin-polarised): 18 s on 4 vCPUs (Intel Xeon).", "PBEsol+U relaxation (18 atoms, 32 k-points, spin-polarised, 7 steps): 53 s on 4 vCPUs (Intel Xeon).", "PBEsol+U relaxation (18 atoms, 150 k-points, spin-polarised, 2 steps): 11 s on 16 vCPUs (Intel Xeon).", "PBEsol+U single point with band energies, 3 runs (18 atoms, 150 k-points, spin-polarised): from 8 s (bands at 21 k-points) to 15 s (bands at 37 k-points) on 16 vCPUs, summing to 37 s.", "PBEsol+U DFPT permittivity and Born charges with their ground state (18 atoms, 32 k-points, further k-points of its own for the field's response, spin-polarised): 24 s on 16 vCPUs (AMD EPYC).", "phono3py and FourPhonon, phonon Boltzmann transport with three-phonon scattering and randomly sampled four-phonon processes, after a fit of force constants to given forces (18 atoms, 405 three-phonon q-points): 3.4 min on 16 vCPUs (AMD EPYC).", "Together these used 14 vCPU-hours."]}}